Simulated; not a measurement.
{"step": "SiHCl3* → SiHCl2* + Cl*", "covered_by": "N(CH3)2*, 5 in the cell, or 3.7 a nm²", "face": "C54-TiSi₂(111)", "about": "Part of a network of reactions for the thermal atomic layer deposition of TiSi2 on itself. The slab was cut from the crystal at rev-vdW-DF2's lattice (a = 4.805, b = 8.267, c = 8.541 Å), and is 6.9 Å thick, with its lowest 42% of atoms held and Si outermost. In rev-vdW-DF2 it had the lowest surface energy of 26 endings of 9 low-index faces that aren't polar, each in its smallest cell, at chemical potentials midway between those of the film's equilibria with its two neighbouring solids. In rev-vdW-DF2's tests of this slab with Cl, CO and an adatom, a finer k-mesh than the energies' moved an energy of adsorption by up to 0.01 eV (1.1%), a wider cell (where the site was the same) by 0.006 eV (0.5%), and more held layers by 0.04 eV (3.5%), where the percentages are of those energies' mean size. The film is taken to be this form of the crystal, though it may grow in another, or be amorphous.", "method": "Plane-wave PAW DFT in our DFT code. rev-vdW-DF2 made the structures and vibrations, from starts that learned potentials proposed, and r²SCAN+rVV10, optB88-vdW and RPBE are single points on those structures. optB88-vdW is close kin to rev-vdW-DF2, so their agreement shows little. RPBE has no dispersion, so it binds large fragments too weakly, to the slab and to each other. A star marks what is adsorbed. Energies are electronic, with no zero-point energy unless they say so. PET-MAD ran with D3 dispersion. The slab is Ti24Si48, with its lowest 30 atoms held, in a cell of 1.36 nm² by 25 Å, with a dipole correction. Its k-mesh is 2×2 shifted for structures and 3×3 for energies, which are extrapolated from a Gaussian smearing of 0.2 eV. Each energy had a search for lower electronic states. rev-vdW-DF2's also tested for a magnet, and the other methods have spin only where it found one. In a bond or a structure the slab's atoms are marked (s) and the layer's (l), and z is from the slab's highest atom under the layer alone. Atoms count as bonded within 1.22 times the sum of their covalent radii plus 0.1 Å, and hollows of different stacking aren't told apart. Wavenumbers are with the slab held still, so by the reduced mass the stretch of a bond to one of its atoms is too low, by up to about half where that atom is much the lighter. The layer is held still too, so the stretch of a heavy atom's bond to one of its light atoms can be several times too low. The layer's copies are spectators, and whatever the equation names is added to them. Every structure has that same count, which stay whole on the slab but are arranged anew, and its energy is taken against the layer alone, as its own search arranged it, which needn't be the lowest way. What is added can squeeze the spectators into the rest of a small cell, which can cost more than on a wide face at this coverage. Only a metal atom that is added, bare or in a complex, may bond to spectators, and not if one of its ligands is their like. Any other bond to one counts as another species, and so as another step. Whether such a layer would form, or last at a process's temperature, isn't tested here. Each reactant and product is at its lowest found, in a cell of its own with the whole layer. But SiHCl3* was sought by landing the free molecule, so a lower form may lie behind a barrier. A path may pass through such a form, and the values still count from the given one.", "the_layer_alone_in_rev-vdW-DF2": {"copies_by_their_bonds": {"N to 1 Si and 1 Ti": 3, "N to 1 Si": 2}}, "search": "The learned potential PET-MAD began 18 scans and 40 guesses with the bonds half made, tried tops in 144 further arrangements of the spectators, and refined the lowest. DFT tried 3 of its lowest paths, and a lower one may exist. Moves between sites, of the spectators too, are taken to be faster than the step.", "known_errors": ["Against 15 barriers of small molecules on Ru, Rh, Ir and NiAl, derived from measurements (three are those of functionals that match molecular beams, one of them RPBE), the mean absolute error was 0.41 eV (46% of the mean size) in rev-vdW-DF2, 0.50 (55%) in r²SCAN+rVV10, 0.35 (39%) in optB88-vdW and 0.16 (18%) in RPBE. On average rev-vdW-DF2 put the 7 from the gas 0.56 eV (77%) too low, the 5 splittings on the surface 0.29 eV (31%) too low and the 3 recombinations 0.28 eV (22%) too high. In rev-vdW-DF2, 29 differences between them of over 0.2 eV (0.87 on average) were 58% off, and 86% had the right sign. So rev-vdW-DF2 missed our pass mark (0.2 eV and 25%, with differences under 50% off and 85% right in sign). RPBE met it. Trends between faces are barely tested. No measured case had a halogen, a precursor or a large ligand, or was on Mo or a silicide.", "That check is of clean faces. Among spectators only two values were checked, water's binding among O on Ru and CO's barrier to burning among O on Rh (with 0.44 of a layer, against the measured 0.5), and the mean absolute error was 0.18 eV (20% of the mean size) in rev-vdW-DF2, 0.33 (37%) in r²SCAN+rVV10, 0.18 (21%) in optB88-vdW and 0.27 (30%) in RPBE. These are too few for a pass.", "A lower arrangement may exist. A fragment that is no step's reactant has seldom had such a start.", "Of 161 random states and tops on covered faces, a search twice as long from another seed found one lower by over 0.1 eV for 29 (18%), by 1.12 eV at most, and only a higher one for 25. It found one for 1 of the 2 that had none.", "In 14 random cases with no spin in the narrower cells, VASP's r²SCAN+rVV10 gave the saddles' heights over their two ends within 0.008 eV of this program's on average (1.0% of their mean size), and 0.04 eV at worst."], "outcome": "On the lowest proposed path DFT couldn't converge this step's saddle, so the barrier is only an estimate, which may be too high or too low. The top is no stationary point: DFT relaxed it with its reacting coordinates held where PET-MAD's path was highest, and with springs on any other bond within the adsorbate that was about to part. ", "top_above_the_reactants_eV": {"clean": {"r²SCAN+rVV10": 0.72, "optB88-vdW": 0.71, "RPBE": 0.99}}, "top_above_the_free_molecule_eV": {"clean": {"r²SCAN+rVV10": 0.35, "RPBE": 1.21}}, "top_above_the_products_eV": {"clean": {"r²SCAN+rVV10": 1.15, "optB88-vdW": 1.12, "RPBE": 1.12}}, "reaction_energy_eV": {"covered": {"rev-vdW-DF2": -0.3, "r²SCAN+rVV10": -0.24, "optB88-vdW": -0.34, "RPBE": 0.61, "range": "0.95 eV, 255% of their mean size (0.10 eV without RPBE)", "signs": "differ, but only by RPBE's"}, "clean": {"rev-vdW-DF2": -0.53, "r²SCAN+rVV10": -0.43, "optB88-vdW": -0.42, "RPBE": -0.12}}, "in_rev-vdW-DF2": {"apart": {"SiHCl3*": "it lies clear of the slab", "Cl*": "Cl to 1 Si", "SiHCl2*": "Si to 1 Si and 1 Ti"}, "at_the_top": {"bonds_to_the_slab_Å": {"Cl1–Si(s)": [2.62], "Si2–Si(s)": [2.32], "Si2–Ti(s)": [2.9], "H3–Ti(s)": [2.0]}, "own_bonds_Å": {"Cl1–Si2": 2.55, "Si2–H3": 1.57, "Si2–Cl4": 2.09, "Si2–Cl5": 2.1}, "bader_charge_e": -0.87, "bader_charges_e": {"Cl1": -0.63, "Si2": 1.89, "H3": -0.66, "Cl4": -0.74, "Cl5": -0.73}, "work_function_eV": {"the_layer_alone": 3.29, "with_it": 4.0}, "wavenumbers_cm-1": "61i 71 79 90 114 133 149 183 228 254 479 484 581 1093 1678", "to_the_nearest_spectators_Å": ["Cl5–H(l) 2.57", "Cl1–H(l) 2.58", "Cl5–H(l) 2.63"]}}, "notes": ["The two faces' tops are bound in unlike ways, so their difference includes a change of path.", "In RPBE the reactant lies above the free molecule at this structure, so barriers and rates from that state mean little there."], "doubts": ["Some of these results are doubtful; see the notes after them."], "notes_on_the_results": {"doubts": ["In rev-vdW-DF2 3 of 5 starts of SiHCl3* on the clean face didn't stay as they were. The lowest of those became SiCl3* + H*, 0.34 eV below the given state, which may be short-lived.", "The top, with the layer, moves an atom of the slab by about 0.76 Å, so it doesn't simply lie on the face as that was cut.", "Another path has a saddle in rev-vdW-DF2, at +0.81 eV from this top."]}, "run_times": ["a search for a fragment's layers with the learned potential PET-MAD (180 atoms): 5,243 s on 16 vCPUs (AMD EPYC).", "anneals by molecular dynamics, and relaxations with a learned potential, and not DFT (117 atoms): 127 s on one shared H100.", "relaxations with a learned potential, and not DFT (117 atoms): 2 s on one shared H100.", "rev-vdW-DF2 relaxation of a slab in our DFT code, 5 runs (117 atoms): 136 to 201 s each on 16 vCPUs (AMD EPYC).", "rev-vdW-DF2 single point on a slab in our DFT code, with a search for lower electronic states, 3 runs (117 to 122 atoms): 78 to 272 s each on 16 vCPUs (AMD EPYC, Intel Xeon).", "a search for a fragment's poses with the learned potential PET-MAD (77 atoms): 491 s on 16 vCPUs (AMD EPYC).", "a search for a step's saddles with the learned potential PET-MAD, 2 runs (77 to 122 atoms): 993 to 5,015 s each on 16 vCPUs (AMD EPYC, Intel Xeon).", "a search for a fragment's poses among spectators with the learned potential PET-MAD (122 atoms): 539 s on 16 vCPUs (AMD EPYC).", "rev-vdW-DF2 search for a saddle and its ends in our DFT code, with the learned potential PET-MAD choosing the steps (122 atoms): 11,286 s on 16 vCPUs (Intel Xeon).", "r²SCAN+rVV10 single point on a slab in our DFT code, with a search for lower electronic states, 2 runs (117 to 122 atoms): 120 to 179 s each on 16 vCPUs (AMD EPYC).", "optB88-vdW single point on a slab in our DFT code, with a search for lower electronic states, 2 runs (117 to 122 atoms): 49 to 63 s each on 16 vCPUs (AMD EPYC).", "RPBE single point on a slab in our DFT code, with a search for lower electronic states, 2 runs (117 to 122 atoms): 45 to 106 s each on 16 vCPUs (AMD EPYC, Intel Xeon).", "rev-vdW-DF2 force constants of an adsorbate by finite differences in our DFT code (122 atoms): 758 s on 16 vCPUs (Intel Xeon)."]}